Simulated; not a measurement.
{"formula": "RhTe", "space_group": "P6_3/mmc", "property": "phonon spectrum", "method": {"name": "harmonic phonons by finite displacements in r²SCAN", "program": "The DFT code for the forces and phonopy 4.13 for the interpolation, with our own scripts for the force constants and sums", "known_error": "In our tests on crystals that r²SCAN makes metals without moments, the entropy at 298 K was typically 2% from the measured one and at worst 13% too low (13 crystals), the highest optical frequency at Γ, without any longitudinal shift, typically 4% and at worst 14% (14), and the zone's boundary wasn't tested."}, "notes": ["The force constants are from frozen waves at 8 distinct wavevectors, on a superlattice that is at least 11 Å across.", "The electrons are smeared by 0.15 eV, which weakens any anomaly that comes from the Fermi surface.", "The sums over the modes are given whether or not the crystal survives to each temperature, and leave out anharmonicity, thermal expansion and the electrons' part.", "The k-points can move a metal's low modes far: in our tests a denser mesh raised one by half in one metal, and made a large imaginary one real in another.", "An instability that the Fermi surface causes between the calculated wavevectors could be missed, as could a weak one to a uniform strain.", "The Debye temperature is that of a Debye spectrum with the same mean frequency, and can lie far from the usual one, which rests on the sound waves.", "The dispersion's lines are in the reciprocal axes of the conventional cell, and run from Γ up to the wave that doubles the primitive cell. A point with * is interpolated, which is least sure for the lowest branches, and can make a real mode imaginary.", "The values leave out spin–orbit coupling.", "The remaining notes are on the crystal's structure and ground state.", "A real form can lie above another if it is made at high pressure or temperature. DFT can also misrank two forms, as r²SCAN puts rutile above anatase, and hcp Co above bcc."], "values": {"has_imaginary_modes": false, "highest_frequency_cm-1": 214, "optical_frequencies_at_gamma_cm-1": [76, 76, 129, 140, 140, 148, 153, 153, 193], "frequencies_at_zone_boundary_cm-1": {"A": [44, 44, 44, 44, 113, 113, 129, 129, 152, 152, 152, 152], "M": [71, 79, 106, 113, 113, 116, 127, 128, 132, 154, 173, 214], "L": [79, 79, 80, 80, 116, 116, 140, 140, 144, 144, 180, 180]}, "dispersion_cm-1": {"(ζ, 0, 0)": {"ζ = 0": [0, 0, 0, 76, 76, 129, 140, 140, 148, 153, 153, 193], "ζ = 1/8*": [20, 21, 50, 80, 81, 129, 138, 141, 148, 150, 155, 195], "ζ = 1/4": [42, 46, 89, 90, 94, 128, 132, 138, 143, 147, 160, 201], "ζ = 3/8*": [62, 70, 98, 107, 112, 122, 127, 131, 135, 152, 169, 210], "ζ = 1/2": [71, 79, 106, 113, 113, 116, 127, 128, 132, 154, 173, 214]}, "(ζ, ζ, 0)": {"ζ = 0": [0, 0, 0, 76, 76, 129, 140, 140, 148, 153, 153, 193], "ζ = 1/6*": [46, 56, 92, 97, 99, 125, 127, 140, 143, 144, 163, 204], "ζ = 1/4": [64, 85, 89, 104, 107, 110, 128, 133, 143, 144, 175, 212], "ζ = 1/3*": [76, 76, 95, 95, 103, 103, 133, 133, 144, 144, 180, 214], "ζ = 1/2": [71, 79, 106, 113, 113, 116, 127, 128, 132, 154, 173, 214]}, "(0, 0, ζ)": {"ζ = 0": [0, 0, 0, 76, 76, 129, 140, 140, 148, 153, 153, 193], "ζ = 1/8*": [13, 13, 29, 73, 73, 127, 142, 142, 145, 153, 153, 187], "ζ = 1/4*": [24, 24, 57, 64, 64, 124, 139, 146, 146, 153, 153, 171], "ζ = 3/8*": [34, 34, 54, 54, 86, 123, 130, 149, 150, 150, 153, 153], "ζ = 1/2": [44, 44, 44, 44, 113, 113, 129, 129, 152, 152, 152, 152]}}, "density_of_states": {"bin_width_cm-1": 20, "percent_of_modes": [0, 2, 5, 14, 11, 14, 19, 21, 8, 4, 3]}, "mean_frequency_cm-1": 121, "mean_frequency_by_element_cm-1": {"Rh": 116, "Te": 126}, "debye_temperature_of_the_mean_frequency_K": 232, "widest_gap_cm-1": 0, "zero_point_energy_meV_per_atom": 22.5, "vibrational_free_energy_meV_per_atom": {"50 K": 22, "100 K": 16, "200 K": -9, "298 K": -46, "600 K": -202, "1000 K": -470}, "vibrational_entropy_J_per_K_mol_atoms": {"50 K": 5.4, "100 K": 16.0, "200 K": 31.0, "298 K": 40.5, "600 K": 57.7, "1000 K": 70.3}, "isochoric_heat_capacity_J_per_K_mol_atoms": {"50 K": 10.7, "100 K": 19.3, "200 K": 23.3, "298 K": 24.2, "600 K": 24.8, "1000 K": 24.9}, "isochoric_specific_heat_at_298_K_J_per_g_K": 0.21, "mean_on_site_force_constant_N_per_m": {"Rh": 92, "Te": 130}, "rms_displacement_along_one_axis_at_298_K_Å": {"Rh": 0.098, "Te": 0.082}, "rms_displacement_along_one_axis_at_0_K_Å": {"Rh": 0.041, "Te": 0.035}, "rms_displacement_by_axis_at_298_K_Å": {"Rh": {"c": 0.083, "perpendicular to c": 0.105}, "Te": {"c": 0.09, "perpendicular to c": 0.078}}}, "structure": {"cell": {"a": 4.021, "c": 5.708}, "sites": [["Rh", "2a", 0, 0, 0], ["Te", "2c", "1/3", "2/3", 0.25]], "relaxed_in": "r²SCAN", "starting_structure": "a measured one from the Crystallography Open Database"}, "ground_state": {"method": "r²SCAN", "program": "dft", "energy_above_hull_meV_per_atom": 54, "magnetic_order": "none"}, "notes_on_the_results": {"notes": ["The zone's boundary is listed only where a wave doubles the cell. The softest mode there has 67% of its kinetic energy on Rh and 33% on Te, and moves the atoms mostly perpendicular to c. Rh moves furthest.", "The spectrum has no gap wider than 6 cm⁻¹.", "The remaining notes are on the crystal's structure and ground state.", "The crystal lies 54 meV per atom above another structure of this formula, one built by analogy with a form of Rh₂SnTe, in space group P2_1/c."]}, "run_times": {"this_property": ["r²SCAN single point (4 atoms, 2,560 k-points): 15 s on 4 vCPUs (AMD EPYC).", "r²SCAN single point, 18 runs: from 22 s (4 atoms, 2,560 k-points) to 2.2 min (16 atoms, 640 k-points) on 16 vCPUs (AMD EPYC), summing to 20 min.", "phonopy, phonon spectrum and thermal properties from given force constants (4 atoms): 2 s on 4 vCPUs (Intel Xeon).", "phonopy, phonon density of states from given force constants (4 atoms): 2 s on 4 vCPUs (Intel Xeon).", "phonopy, phonon dispersion from given force constants (4 atoms): 1 s on 4 vCPUs (Intel Xeon).", "Together these used 5.4 vCPU-hours."]}}